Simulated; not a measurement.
{"formula": "La6Ga2Sn", "space_group": "Immm", "property": "relaxed structure and formation energy", "method": {"name": "r²SCAN", "program": "dft", "known_error": "On alloys and other crystals with few anions or none in our tests, it missed measured formation enthalpies by 0.05 eV per atom and volumes by 1.5% on average. Its competing phases and elements may have used any of our builds. Put on one zero, their energies agreed within 0.13 meV per atom in nine of ten, but about one magnetic run in fifty ended in another state."}, "notes": ["A learned potential took the relaxation's first steps, and DFT finished it. No distortion of lower symmetry was looked for, except any that an order of spins or orbitals brings, so the crystal may be unstable against one.", "The values with spin–orbit coupling rest on a further run, with no atom moved and the spins started along c. All the others leave it out.", "The hull is built from a list of measured and predicted phases of these elements, in the same method. Most of those were relaxed by a learned potential and then loosely by DFT, which in a few left the potential's cell as it was.", "The states at the Fermi level are averaged over about 0.1 eV.", "A label such as La1 counts that element's sites, in the structure's order.", "The formation energy is relative to double hcp La, α-Ga and grey Sn.", "Our list of phases has no other structure of this formula, so none was compared.", "r²SCAN puts grey tin, the reference for Sn, about 0.1 eV per atom too far below white tin, the metal (against the real difference in Mehl et al., arXiv:2010.07168). So a metal's formation energy can be about 0.1 eV too high for each Sn atom, as our fit to measured intermetallics also finds, with a wide scatter. That changes its energy above the hull only where elemental Sn is a competing phase."], "caution": "Some of these results are doubtful; see the notes after them.", "values": {"formation_energy_eV_per_atom": -0.536, "energy_above_hull_meV_per_atom": 55, "cohesive_energy_eV_per_atom": 4.15, "band_gap_eV": 0.0, "states_at_fermi_level_per_eV_per_atom": 0.8, "unenhanced_sommerfeld_coefficient_mJ_per_K2_per_mol_of_atoms": 1.89, "density_g_per_cm3": 6.18, "volume_Å3_per_atom": 32.61, "magnetic_order": "ferromagnetic", "kind_of_order_is_decided_in_this_method": false, "net_moment_μB_per_formula_unit": 0.62, "formation_energy_with_spin_orbit_eV_per_atom": -0.538, "band_gap_with_spin_orbit_eV": 0.0, "states_at_fermi_level_with_spin_orbit_per_eV_per_atom": 0.8, "dimensions_of_bonding": 3, "is_polar": false, "nearest_neighbours_Å": {"Ga–Ga": 2.58, "La–Ga": 3.1, "La–Sn": 3.35}, "neighbours": {"La1": "2 Ga at 3.13 and 3.54 Å, 2 Sn at 3.35 and 3.63 Å and 8 La (2 at 3.78, 4 at 3.82 and 2 at 3.90 Å)", "La2": "3 Ga (1 at 3.10 and 2 at 3.16 Å), 1 Sn at 3.54 Å and 10 La at 3.78 to 4.17 Å", "La3": "3 Ga (2 at 3.21 and 1 at 3.44 Å), 2 Sn at 3.38 and 4.05 Å and 9 La at 3.79 to 4.06 Å", "Ga1 and Ga2": "1 Ga at 2.58 to 2.73 Å and 8 La at 3.10 to 3.54 Å", "Sn1": "12 La (4 at 3.54, 4 at 3.63 and 4 at 4.05 Å) [icosahedron]", "Sn2": "8 La (4 at 3.35 and 4 at 3.38 Å) [cube]"}, "shortest_distances_of_other_pairs_Å": {"Ga–Sn": 3.9}, "lowest_mixture_of_other_formulas": [{"formula": "La6GaSn2", "space_group": "P-62m", "share_of_atoms": 0.5, "formation_energy_eV_per_atom": -0.684, "structure_is_from": "Alexandria"}, {"formula": "La5Ga3", "space_group": "P4/ncc", "share_of_atoms": 0.333, "formation_energy_eV_per_atom": -0.557, "structure_is_from": "the Materials Project"}, {"formula": "La3Ga", "space_group": "P2_1/c", "share_of_atoms": 0.167, "formation_energy_eV_per_atom": -0.38, "structure_is_from": "our own calculations"}], "energy_above_that_mixture_meV_per_atom": 55}, "structure": {"cell": {"a": 10.097, "b": 10.525, "c": 11.046}, "sites": [["La", "8l", 0, 0.2979, 0.2341], ["La", "8m", 0.2067, 0, 0.1754], ["La", "8n", 0.2775, 0.3198, 0], ["Ga", "4g", 0, 0.1297, 0], ["Ga", "4i", 0, 0, 0.3831], ["Sn", "2b", 0, 0.5, 0.5], ["Sn", "2d", 0.5, 0, 0.5]], "relaxed_in": "r²SCAN", "before_relaxation": {"source": "a calculated one from the Alexandria database", "space_group": "Immm", "cell": {"a": 10.132, "b": 10.38, "c": 11.01}, "sites": [["La", "8l", 0, 0.2993, 0.2411], ["La", "8m", 0.2079, 0, 0.1742], ["La", "8n", 0.2778, 0.3181, 0], ["Ga", "4g", 0, 0.1353, 0], ["Ga", "4i", 0, 0, 0.3811], ["Sn", "2b", 0, 0.5, 0.5], ["Sn", "2d", 0.5, 0, 0.5]]}}, "notes_on_the_results": {"notes": ["The magnetic order is undecided, since the lowest states are too close to rank with confidence. DFT often gives a metal weak moments that the real one lacks, so this one's may not be real."]}, "run_times": {"relaxation_and_ground_state": ["The learned potential PET-MAD, first guess at the structure, which DFT may not use (18 atoms): 19 s on 4 vCPUs (Intel Xeon).", "r²SCAN single point (18 atoms, 16 k-points, spin-polarised): 47 s on 4 vCPUs (AMD EPYC).", "r²SCAN single point, 12 runs (18 atoms): from 13 s (96 k-points, light settings) to 5.1 min (96 k-points, spin-polarised, light settings) on 16 vCPUs (Intel Xeon), summing to 19 min.", "r²SCAN relaxation, 2 runs (18 atoms, 72 k-points): 49 s (6 steps) and 2.2 min (spin-polarised, 7 steps) on 16 vCPUs (Intel Xeon).", "r²SCAN single point with band energies (18 atoms, 192 k-points, bands at 92 k-points, spin-polarised): 3.3 min on 16 vCPUs (Intel Xeon).", "r²SCAN single point with density of states (18 atoms, 32 k-points, 256-point k-mesh for the density of states, spin-polarised): 1.9 min on 16 vCPUs (Intel Xeon).", "r²SCAN+SOC single point with density of states (18 atoms, 32 k-points, 256-point k-mesh for the density of states): 4.0 min on 16 vCPUs (Intel Xeon).", "Together these used 8.4 vCPU-hours."]}}